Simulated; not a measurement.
{"formula": "LiSmP4O12", "space_group": "C2/c", "property": "relaxed structure and formation energy", "method": {"name": "r²SCAN", "program": "our DFT code", "known_error": "On compounds of trivalent lanthanides with 4f in the core in our tests, it missed measured volumes by 1.5% and five formation enthalpies by 0.1 eV per atom on average. Its competing phases and elements may have used any of our builds. Put on one zero, their energies agreed within 0.13 meV per atom in nine of ten, but about one magnetic run in fifty ended in another state."}, "notes": ["A learned potential took the relaxation's first steps, and DFT finished it. No distortion of lower symmetry was looked for, except any that an order of spins or orbitals brings, so the crystal may be unstable against one.", "The hull is built from a list of measured and predicted phases of these elements, in the same method. Most of those were relaxed by a learned potential and then loosely by DFT, which in a few left the potential's cell as it was.", "A label such as P1 counts that element's sites, in the structure's order.", "The formation energy is relative to bcc Li, rhombohedral Sm, black P (measured enthalpies usually start from red P or else from white P, which lies higher) and O₂ molecules.", "Our list of phases has no other structure of this formula, so none was compared.", "Sm is calculated as trivalent, with its 4f electrons held in the core, so their moment and levels are left out. Its PAW file is pslibrary's, regenerated with an added f projector that was set by agreement with VASP.", "Holding 4f in the core leaves false steps in formation energy from one lanthanide to the next. In our tests against measurement, and relative to La₂O₃, the sesquioxides in plain r²SCAN are bound too weakly by 0.4 eV for each Pr, 0.25 for Nd and 0.1 for Sm, and too strongly by up to 0.1 for Tb to Er and 0.2 for Tm. Gd's and Lu's, with 4f in the valence, are 0.15 and 0.2 too weak on that scale. The steps are smaller in alloys. The energy above the hull mostly cancels these steps. A frozen 4f shell overstates the lanthanides' contraction. In our r²SCAN tests against measured cells, insulators' volumes were typically 2% too large with Pr or Nd and 1 to 2% too small with Dy to Tm, against 0.5% too large with Y, La or Lu. Sm's empty 4f level may really lie below the conduction band, and narrow the gap.", "The gap in r²SCAN is usually too narrow, unless a real 4f level lies inside it."], "values": {"formation_energy_eV_per_atom": -2.67, "energy_above_hull_meV_per_atom": 0, "band_gap_eV": 6.94, "gap_is_direct": false, "least_direct_gap_eV": 6.96, "density_g_per_cm3": 3.48, "volume_Å3_per_atom": 12.55, "magnetic_order_without_4f_moments": "none", "dimensions_of_bonding": 3, "is_polar": false, "nearest_neighbours_Å": {"P–O": 1.49, "Li–O": 1.95, "Sm–O": 2.35}, "neighbours": {"Li": "6 O (2 at 1.95, 2 at 1.98 and 2 at 2.77 Å)", "Sm": "8 O at 2.35 to 2.55 Å [distorted SmO₈ triangular dodecahedron]", "P1 and P2": "4 O at 1.49 to 1.60 Å", "O1 and O2": "1 P at 1.49 to 1.50 Å, 1 Li at 1.95 to 1.98 Å and 1 Sm at 2.46 to 2.55 Å", "O3 and O4": "1 P at 1.49 Å and 1 Sm at 2.35 to 2.40 Å", "O5": "2 P at 1.59 and 1.60 Å (132° apart) and 1 Li at 2.77 Å", "O6": "2 P at 1.59 and 1.60 Å (134° apart)"}, "shortest_distances_of_other_pairs_Å": {"Li–P": 2.92, "Li–Sm": 3.5}, "lowest_mixture_of_other_formulas": [{"formula": "SmP3O9", "space_group": "C222_1", "share_of_atoms": 0.722, "formation_energy_eV_per_atom": -2.722, "structure_is_from": "the Materials Project"}, {"formula": "LiPO3", "space_group": "P2/c", "share_of_atoms": 0.278, "formation_energy_eV_per_atom": -2.458}], "energy_above_that_mixture_meV_per_atom": -21}, "measured": ["Measured at 298 K: a = 16.379 Å, b = 7.050 Å, c = 9.694 Å and β = 126.14° (Zhao et al., Acta Crystallographica E, 2010; COD 2225059). The relaxed volume is the same. In the measured cell, the relaxed fractional coordinates put every atom within 0.02 Å of its measured place.", "Measured: volume 12.56 Å³/atom (298 K, diffraction)."], "structure": {"cell": {"a": 16.391, "b": 7.043, "c": 9.709, "beta": 126.25}, "sites": [["Li", "4e", 0, 0.2042, 0.25], ["Sm", "4e", 0, 0.7017, 0.25], ["P", "8f", 0.1379, 0.0554, 0.1624], ["P", "8f", 0.1476, 0.3455, 0.5967], ["O", "8f", 0.065, 0.0047, 0.2022], ["O", "8f", 0.0724, 0.408, 0.4164], ["O", "8f", 0.1138, 0.2193, 0.0475], ["O", "8f", 0.1294, 0.3858, 0.7266], ["O", "8f", 0.1585, 0.1208, 0.5844], ["O", "8f", 0.2442, 0.083, 0.3443]], "relaxed_in": "r²SCAN", "before_relaxation": {"source": "a measured one from the Crystallography Open Database", "space_group": "C2/c", "cell": {"a": 16.379, "b": 7.05, "c": 9.694, "beta": 126.14}, "sites": [["Li", "4e", 0, 0.2025, 0.25], ["Sm", "4e", 0, 0.701, 0.25], ["P", "8f", 0.1384, 0.0552, 0.1626], ["P", "8f", 0.1481, 0.3447, 0.5967], ["O", "8f", 0.0657, 0.0038, 0.2022], ["O", "8f", 0.0733, 0.407, 0.417], ["O", "8f", 0.1143, 0.2182, 0.0476], ["O", "8f", 0.1295, 0.3853, 0.7263], ["O", "8f", 0.159, 0.1213, 0.5851], ["O", "8f", 0.2444, 0.0836, 0.3443]]}}, "notes_on_the_results": {"notes": ["Through its 6 O, Li shares edges with 2 Sm and 2 P, and corners with 4 P. Through its 8 O, Sm shares edges with 2 Li, and corners with 8 P. Through its 4 O, P1 shares corners with 2 Li, 2 Sm and 2 P (P–O–P 132 to 134°). Through its 4 O, P2 shares an edge with 1 Li, and corners with 2 Sm and 2 P (P–O–P 132 to 134°).", "The relaxed crystal is itself among the listed phases, one from the Materials Project, and the Materials Project or the COD lists a sample in its space group.", "No moments survive from a start with parallel spins.", "The band gap is indirect, from a point near k = (0, 0.23, 0) to Γ. At their nearest, the two edges' k-points lie 0.21 Å⁻¹ apart. The least direct gap lies at Γ. Here k is in the reciprocal axes of the conventional cell."]}, "run_times": {"relaxation_and_ground_state": ["The learned potential PET-OMat, first guess at the structure, which DFT may not use (36 atoms): 12 s on 4 vCPUs (AMD EPYC).", "Our DFT code, r²SCAN single point, 2 runs (36 atoms): 16 s (24 k-points, spin-polarised) and 22 s (96 k-points) on 16 vCPUs (AMD EPYC).", "Our DFT code, r²SCAN relaxation (36 atoms, 24 k-points, 8 steps): 18 s on 16 vCPUs (AMD EPYC).", "Our DFT code, r²SCAN single point with band energies, 2 runs (36 atoms, 24 k-points): 12 s (bands at 15 k-points) and 19 s (bands at 77 k-points) on 16 vCPUs (AMD EPYC).", "Together these used 24 vCPU-minutes."]}}